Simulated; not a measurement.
{"formula": "BaCuIrO6", "space_group": "C2", "property": "magnetic ordering temperature, exchange couplings and magnons", "method": {"name": "r²SCAN fit to collinear orders' energies, with a classical Monte Carlo", "program": "The DFT code and UppASD 6.0.2", "known_error": "On insulators in our tests, it came within a quarter of the measured ordering temperature for 8 of 17, and was mostly too high."}, "notes": ["These values belong to the calculated collinear order, which may well not be the real one, and another order would have others.", "The couplings are from the energies of collinear orders, with the relaxed crystal held. 26 runs were made, in cells of up to 36 atoms. The k-meshes have 36 to 75 points.", "The model leaves out anisotropy, which can hold a collinear order against a small gain.", "The Curie–Weiss temperature is much rougher than an ordering temperature, and can have the wrong sign where couplings compete.", "A coupling's neighbours are the number of such pairs that an atom of its first site has, on average.", "With the same couplings, quantum spins S would have mean-field and Curie–Weiss temperatures (S + 1)/S times as large as these classical ones.", "The values leave out spin–orbit coupling.", "The remaining notes are on the crystal's structure and ground state.", "r²SCAN binds monovalent Cu in oxides too weakly against divalent Cu and the metal, by about 0.1 eV for each Cu atom in our test against measurement. So it makes Cu₂O unstable against CuO and Cu, though the real one is stable.", "The magnetic orders were compared without spin–orbit coupling, which is strong on Ir, and can change which is lowest.", "r²SCAN can choose the wrong magnetic order, or give one to a crystal that really has none."], "caution": "Some of these results are doubtful; see the notes after them.", "structure": {"cell": {"a": 5.481, "b": 8.625, "c": 5.624, "beta": 94.76}, "sites": [["Ba", "2a", 0, 0, 0], ["Cu", "2b", 0, 0.7003, 0.5], ["Ir", "2b", 0, 0.358, 0.5], ["O", "4c", 0.1158, 0.5404, 0.6852], ["O", "4c", 0.1589, 0.2459, 0.7319], ["O", "4c", 0.1979, 0.8469, 0.661]], "relaxed_in": "r²SCAN", "starting_structure": "a calculated one from the Alexandria database"}, "values": {"neel_temperature_K": null, "mean_field_temperature_K": null, "curie_weiss_temperature_K": -22, "model_keeps_the_order": false, "magnon_bandwidth_meV": null, "mean_spins_with_what_they_induce_μB": {"Ir": 2.0}, "chief_couplings": [{"pair": "Ir–Ir", "distance_Å": 5.11, "neighbours": 4, "spins": "half opposed", "J_meV": 2.29}, {"pair": "Ir–Ir", "distance_Å": 5.48, "neighbours": 2, "spins": "opposed", "J_meV": -5.48}, {"pair": "Ir–Ir", "distance_Å": 5.62, "neighbours": 2, "spins": "opposed", "J_meV": -1.79}, {"pair": "Ir–Ir", "distance_Å": 7.43, "neighbours": 4, "spins": "half opposed", "J_meV": 0.07}, {"pair": "Ir–Ir", "distance_Å": 7.77, "neighbours": 4, "spins": "half opposed", "J_meV": -0.06}, {"pair": "Ir–Ir", "distance_Å": 8.17, "neighbours": 2, "spins": "parallel", "J_meV": -0.18}]}, "ground_state": {"method": "r²SCAN", "program": "dft", "energy_above_hull_meV_per_atom": 76, "magnetic_order": "antiferromagnetic"}, "notes_on_the_results": {"notes": ["They are fitted to E = −Σ J e·e over pairs of unit vectors, so a positive J favours parallel spins. There are 7 couplings, out to 8.2 Å, which take in those of longer bonds. Of the couplings, 1 is too small to tell from none, and taken as none. The fit misses the energies by 0.11 meV per spin, where those energies span 19 meV per spin.", "All of one atom's couplings add up to: Ir +14.2 meV. In such a sum each counts as positive where it favours this order. In the model, parallel spins lie 9.9 meV per spin above this order, with the structure held.", "Cooled in UppASD, the model ends in a spiral or canted state, 0.52 meV per spin below this order. That gain is 6.8% of the cooled state's energy. In that state the Ir–Ir pairs at 5.11 Å that are opposed in this order have a mean cosine of +0.26, and the Ir–Ir pairs at 5.11 Å that are parallel in this order have a mean cosine of +0.22.", "In a classical Monte Carlo (UppASD) the cooled state orders at 29 K, against 58 K in mean field. Since that state isn't the collinear order that was calculated, neither of its temperatures is given as a value.", "The remaining notes are on the crystal's structure and ground state.", "Without a U, the gap in r²SCAN of a compound with moments on an open d shell can be several times too narrow."]}, "run_times": {"this_property": ["r²SCAN single point, 26 runs (spin-polarised): from 10 s (18 atoms, 75 k-points) to 76 s (36 atoms, 48 k-points) on 16 vCPUs (AMD EPYC), summing to 14 min.", "UppASD, classical Heisenberg Monte Carlo temperature scan with the model's ground state (2 spins and 18 couplings per cell, supercells of some thousands of spins): 76 s on 16 vCPUs (AMD EPYC).", "Together these used 4.2 vCPU-hours."]}}